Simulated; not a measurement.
{"formula": "Rb2TbYO4", "space_group": "P-3m1", "property": "point defect", "of": {"defect": "V on Y's site"}, "method": {"name": "HSE06 supercell at one k-point, with the atoms held where r²SCAN left them after a search in PBEsol, and corrected for its size", "program": "VASP 6.6.1, with our DFT code for the band gap and the permittivities, and pydefect 0.10.1 for the correction", "known_error": "Twelve levels of V to Ni in five semiconductors, none an oxide or halide, lay 0.2 eV too near the valence band on average and up to 0.75."}, "notes": ["Charges from +2 to −2 were calculated, in a supercell of 72 atoms whose images lie 10.5 Å apart. There, at one mean-value k-point, away from Γ, VASP relaxed 25 defect structures with PBEsol, and then, with r²SCAN, the best at each charge that the defect held. A relaxation stops, often at its first step in the second functional, once it is predicted to gain under 4 meV more in the first or 8 meV in the second, and that gain is counted. One that runs out of steps may have up to 50 meV left. The size correction (after Kumagai and Oba) uses a static permittivity of 9.9 to 15.9 by axis.", "Where V has a partly filled d or f shell, its levels are less sure, since its structures and spins come from semilocal functionals, and a hybrid too can misplace such a shell.", "Only the nearest neighbours are listed, so longer bonds may be left out.", "The remaining notes are on the crystal's structure and ground state.", "Tb is calculated as trivalent, with its 4f electrons held in the core, so their moment and levels are left out. Its PAW file is pslibrary's, regenerated with an added f projector that was set by agreement with VASP.", "Tb's filled 4f level can really lie above the anions' bands, and narrow the gap greatly.", "The gap in r²SCAN is usually too narrow, unless a real 4f level lies inside it."], "caution": "Some of these results are doubtful; see the notes after them.", "structure": {"cell": {"a": 3.489, "c": 13.017}, "sites": [["Rb", "2d", "1/3", "2/3", 0.2505], ["Tb", "1a", 0, 0, 0], ["Y", "1b", 0, 0, 0.5], ["O", "2d", "1/3", "2/3", 0.5877], ["O", "2d", "1/3", "2/3", 0.9112]], "relaxed_in": "r²SCAN", "starting_structure": "a calculated one from the Open Quantum Materials Database"}, "values": {"host_band_gap_eV": 5.31, "stable_charges": [2, 1, 0, -1], "transition_levels": [{"charges": "+2/+1", "above_valence_band_eV": 1.7, "below_conduction_band_eV": 3.6}, {"charges": "+1/0", "above_valence_band_eV": 2.45, "below_conduction_band_eV": 2.86}, {"charges": "0/-1", "above_valence_band_eV": 3.8, "below_conduction_band_eV": 1.5}]}, "ground_state": {"method": "r²SCAN", "program": "our DFT code", "energy_above_hull_meV_per_atom": 0, "magnetic_order_without_4f_moments": "none"}, "notes_on_the_results": {"notes": ["VASP then ran HSE06 on five of the defect's structures and on the perfect cell, with the atoms held. Those are the states that were stable in r²SCAN or might become so, with any other spin that lay lowest in PBEsol but that neither of the two could hold, and the hybrid hasn't tested any other charge. The valence-band top is the perfect cell's highest level, moved by r²SCAN's step from its k-point to the true top, and the gap of 5.3 eV is HSE06's by our DFT code. The 4f electrons of Tb are held in the core, so any band edge, level or trapping that they would bring is left out.", "As the Fermi level rises through the gap, the defect's charge goes from +2 to +1, then 0, then −1. (+2/+1) lies 1.70 eV above the valence-band top and 3.60 eV below the conduction-band bottom. (+1/0) lies 2.45 eV above the valence-band top and 2.86 eV below the conduction-band bottom. (0/−1) lies 3.80 eV above the valence-band top and 1.50 eV below the conduction-band bottom.", "Counting from the valence-band top, the study from r²SCAN's energies, in the same gap, has (+2/+1) at 2.17 eV; (+1/0) at 2.75 eV; (0/−1) at 3.91 eV.", "At a charge of +2, it has 5 O at 1.76 to 1.92 Å, where Y had 6 O at 2.32 Å (of which 1 O is now 3.00 Å away), and lies 0.4 Å off the site. At a charge of +1, with one unpaired electron and 95% of the atoms' spin on one V, it has 5 O at 1.81 to 2.02 Å, where Y had 6 O at 2.32 Å (of which 1 O is now 2.90 Å away), and lies 0.3 Å off the site. At a charge of 0, with two unpaired electrons and 98% of the atoms' spin on one V, it has 6 O at 2.11 to 2.28 Å, where Y had 6 O at 2.32 Å. At a charge of −1, with three unpaired electrons and 99% of the atoms' spin on one V, it has 6 O at 2.31 Å, where Y had 6 O at 2.32 Å.", "In HSE06 some of the charge is in a band at a charge of −2, so that state is left out.", "HSE06 often makes so wide a gap too narrow, by a few tenths of an eV or, in the widest, by over 2 eV, so levels may lie further from one edge or both than is given, and one just inside the true gap may be missed."]}, "run_times": {"this_property": ["Our DFT code, r²SCAN single point (8 atoms, 98 k-points): 7 s on 4 vCPUs (Intel Xeon).", "Our DFT code, HSE06 single point with band energies (8 atoms, 54 k-points, bands at 2 k-points): 17 s on 16 vCPUs (AMD EPYC).", "Our DFT code, r²SCAN single point with band energies (8 atoms, 225 k-points, bands at 4 k-points): 11 s on 4 vCPUs (Intel Xeon).", "Our DFT code, r²SCAN DFPT Γ-point phonons, permittivity and Born charges with their ground state (8 atoms, 98 k-points, 128-point k-mesh for the field's response in a reduced basis, 576-point k-mesh for the sum of the electric susceptibility): 57 s on 16 vCPUs (AMD EPYC).", "pydefect, finite-size charge corrections, 28 runs: 1 to 3 s each on 4 vCPUs (AMD EPYC), summing to 60 s.", "Its runs, timed or not, include those on the perfect crystal, and the semilocal search for the defect's structures."]}}